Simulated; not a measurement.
{"formula": "K2Ni2(SO4)3", "space_group": "P2_13", "property": "magnetic ground state among collinear orders", "method": {"name": "r²SCAN+U (U = 2.4 eV on Ni)", "program": "dft", "known_error": "On oxides and halides with a U in our tests, it told rightly whether a magnet has a net moment or is an antiferromagnet in 158 of 184, missed measured ordered moments by 0.3 μB on average, and gave an order to 10 of 11 that really have none. Its competing phases and elements may have used any of our builds. Put on one zero, their energies agreed within 0.13 meV per atom in nine of ten, but about one magnetic run in fifty ended in another state."}, "notes": ["The moments are spins alone, and a site's is that within a sphere whose radius is about 0.4 of its atom's shortest bond.", "A label such as Ni1 counts that element's sites, in the structure's order.", "In our tests on oxides of divalent Mn or Ni, the gap in r²SCAN with a U was mostly too narrow, by up to 1.8 eV."], "caution": "Some of these results are doubtful; see the notes after them.", "structure": {"cell": {"a": 9.853}, "sites": [["K", "4a", 0.0499, 0.0499, 0.0499], ["K", "4a", 0.8151, 0.8151, 0.8151], ["Ni", "4a", 0.3358, 0.3358, 0.3358], ["Ni", "4a", 0.5938, 0.5938, 0.5938], ["S", "12b", 0.0207, 0.2175, 0.3774], ["O", "12b", 0.0049, 0.5547, 0.7562], ["O", "12b", -0.0003, 0.0757, 0.3308], ["O", "12b", 0.0357, 0.8101, 0.2256], ["O", "12b", 0.096, 0.8349, 0.7422]], "relaxed_in": "r²SCAN+U (U = 2.4 eV on Ni)", "starting_structure": "a measured one from the Crystallography Open Database"}, "values": {"magnetic_order": "antiferromagnetic", "kind_of_order_is_decided_in_this_method": false, "net_moment_μB_per_formula_unit": 0.0, "site_moments_μB": {"Ni1": [1.75, -1.75], "Ni2": [1.75, -1.75]}, "list_of_orders": [{"order": "the ground state's order (spins opposed in none of the Ni1–Ni2 pairs at 4.40 Å and 2/3 at 4.91 Å)", "energy_meV_per_magnetic_atom": -2.1}, {"order": "spins opposed in all of the Ni1–Ni2 pairs at 4.40 Å and 1/3 at 4.91 Å", "energy_meV_per_magnetic_atom": -2.1}, {"order": "spins opposed in all of the Ni1–Ni2 pairs at 4.40 Å and all at 4.91 Å", "energy_meV_per_magnetic_atom": -2.0}, {"order": "spins opposed in 3/4 of the Ni1–Ni2 pairs at 4.40 Å and 3/4 at 4.91 Å", "energy_meV_per_magnetic_atom": -2.0}, {"order": "parallel spins", "energy_meV_per_magnetic_atom": 0}]}, "measured": ["The measured magnetic order is antiferromagnetic, at 0.1 K, by neutron diffraction, on coaligned single crystals (Yao et al., arXiv:2303.16384, 2023).", "A real order can be non-collinear, or repeat over a longer distance than any of the few arrangements that are calculated."], "ground_state": {"method": "r²SCAN+U", "program": "dft", "energy_above_hull_meV_per_atom": 0}, "notes_on_the_results": {"notes": ["By their coarse meshes of k-points, the list's energies can be several meV off.", "The magnetic order is undecided, since the lowest states are too close to rank with confidence. One of them has a net moment of 1.0 μB per formula unit, and the values are for another. Spins are parallel out to 4.40 Å, and opposed in 2/3 of the Ni1–Ni2 pairs at 4.91 Å and in 2/3 of the Ni2–Ni2 pairs at 6.10 Å.", "This is the lowest state found from 23 collinear starts. The list's distances and energies, per Ni, are from rougher runs with fewer k-points, on the structure relaxed from parallel spins. With the full k-points, and relaxed only where that promised a gain, this state lies 2.1 meV per Ni below parallel spins. Relaxing this order promised next to no gain, so its structure is the one to which the parallel start relaxed. The list leaves out further states, from −1.9 up."]}}